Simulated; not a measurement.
{"material": "amorphous La₀.₇Si₀.₃O₁.₆₅ on Si", "family": "amorphous insulators on silicon, germanium and other cubic channels", "design": {"channel": "Si", "host": "La", "guest": "Si", "share": 0.3, "nitrogen": 0}, "what": "one periodic stack of amorphous La₀.₇Si₀.₃O₁.₆₅ and Si(001), with two interfaces", "formula": "La28O82Si100", "method": "A stack is periodic, with two abrupt interfaces on Si(001), and has no native oxide, interlayer, hydrogen or fixed charge. The insulator has just enough extra anions to take the electrons of the faces' cut bonds. The insulator was melted and quenched between the faces by the learned potential PET-MAD, with every mass set to 25 u, under restraints that keep the channel whole, its back bonds free of anions, the anions apart and the film unpolarised. Then r²SCAN relaxed it for up to about eight steps at one k-point, with the channel's inner planes held, and lined up the two sides by the potentials at their atoms. The insulator's edges are medians over 6 cells of the glass alone, which PET-MAD quenched and r²SCAN relaxed. They are from PBE0 with 1/ε∞ of exact exchange, in one snapshot of PET-MAD's zero-point and 300 K vibrations. The channel's edges are HSE06's at r²SCAN's lattice, with the valence edge raised as spin–orbit coupling raises r²SCAN's. The code is our DFT code, but for the channel's lattice and spin–orbit shift and the glass's ε∞, which are VASP's.", "check_against_measurements": {"summary": "This method failed its check, against internal photoemission from one group on 12 channels and photoemission from seven groups on silicon. Between channels, a change in the insulator's conduction edge over the channel's valence edge was 0.68 eV off (root mean square), where 0.5 was allowed and predicting no change gives 0.70. A change of insulator was 0.69 eV off for electrons, against 0.64, and 0.87 for holes, against 0.92. Without silica, both were about twice as far off as predicting no change. Against internal photoemission, the conduction edges of insulators other than silica lay 0.5 eV too low on silicon, on average, and 0.5 eV too high on germanium. Barriers for holes were 0.7 eV too high on average, and Al₂O₃'s and HfO₂'s on silicon 0.9 to 2.3 eV too high. Nine of the alloy channels weren't compared, SiGe among them. The channel's gap, which the barrier for electrons subtracts, is unchecked, as are the density, the permittivity and the bonds.", "properties": {}}, "caveats": ["The potential feels no long-range field, and it sets where the ions near the interface end up, and so the interface's dipole. Melting eight pairs again in r²SCAN moved their mean barriers by up to 0.7 eV, and the standard errors leave that out.", "A stack has a gap if r²SCAN gives it over 0.3 eV at its one k-point. The others are averaged in, and the mean is unsound if they are the majority.", "By our own rule, a cell is partly crystallised if its cations' strongest Bragg peak is over half a perfect crystal's. Glassy ones have 0.15 to 0.4 of it, and some lie between.", "The hybrid's gaps of these glasses can miss those of real films by about 2 eV either way. Silica's is 9.9 eV against a measured 8.9 (Afanas'ev and Stesmans, 2000)."], "against_photoemission": "This very pair wasn't compared. In the check's AlLaO₃ on Si, the insulator's conduction edge over the channel's valence edge is within 0.1 eV of one group's measured value, and the barrier for holes is 0.36 eV above what follows from that group's gap of the insulator. In the check's LaLuO₃ on Si, the insulator's conduction edge over the channel's valence edge is 0.12 eV below one group's measured value, and the barrier for holes is 0.21 eV above what follows from that group's gap of the insulator. In the check's LaScO₃ on Si, the insulator's conduction edge over the channel's valence edge is 0.18 eV below one group's measured value, and the barrier for holes is within 0.1 eV of what follows from that group's gap of the insulator. This design may miss by another amount.", "this_stack": {"electron_barrier_ev": 2.053, "hole_barrier_ev": 2.866, "r2scan_gap_at_one_k_point_ev": 1.209}, "mean_of_all_stacks": {"electron_barrier_ev": 2.28, "hole_barrier_ev": 2.641, "percent_with_a_gap": 90.0}, "partly_crystallised": false, "strongest_bragg_peak_of_the_cations": 0.369, "mean_atom_of_the_channel_faces": {"bonds_to_insulator_anions": 2.0, "bonds_to_insulator_cations": 0.0, "bonds_along_the_face": 0.0, "share_with_under_four_bonds": 0.0}, "largest_force_left_ev_angstrom": 0.273, "quench_ps": 13.8, "structure_from_learned_potential": {"lattice_angstrom": [[10.88, 0.0, 0.0], [0.0, 10.88, 0.0], [0.0, 0.0, 31.577]], "sites_fractional": [["Si", 0.9773, 0.9851, 0.4273], ["Si", 0.2773, 0.278, 0.4347], ["Si", 0.9799, 0.4676, 0.4374], ["Si", 0.2703, 0.777, 0.4315], ["Si", 0.475, 0.9832, 0.4288], ["Si", 0.7751, 0.2578, 0.4281], ["Si", 0.4782, 0.4919, 0.4327], ["Si", 0.7701, 0.7658, 0.4296], ["Si", 0.127, 0.3757, 0.3913], ["Si", 0.3729, 0.1314, 0.3884], ["Si", 0.1268, 0.8777, 0.388], ["Si", 0.3712, 0.6283, 0.3885], ["Si", 0.6247, 0.3772, 0.3919], ["Si", 0.8761, 0.1238, 0.383], ["Si", 0.6239, 0.8742, 0.3888], ["Si", 0.8791, 0.6166, 0.3915], ["Si", 0.0063, 0.2525, 0.3445], ["Si", 0.249, 0.0043, 0.3448], ["Si", 0.0012, 0.7467, 0.3463], ["Si", 0.2472, 0.5014, 0.3457], ["Si", 0.5036, 0.2518, 0.3459], ["Si", 0.7458, 0.9982, 0.3437], ["Si", 0.5002, 0.7484, 0.3451], ["Si", 0.7494, 0.4997, 0.3465], ["Si", 0.125, 0.125, 0.3015], ["Si", 0.375, 0.375, 0.3015], ["Si", 0.125, 0.625, 0.3015], ["Si", 0.375, 0.875, 0.3015], ["Si", 0.625, 0.125, 0.3015], ["Si", 0.875, 0.375, 0.3015], ["Si", 0.625, 0.625, 0.3015], ["Si", 0.875, 0.875, 0.3015], ["Si", 0.0, 0.0, 0.2584], ["Si", 0.25, 0.25, 0.2584], ["Si", 0.0, 0.5, 0.2584], ["Si", 0.25, 0.75, 0.2584], ["Si", 0.5, 0.0, 0.2584], ["Si", 0.75, 0.25, 0.2584], ["Si", 0.5, 0.5, 0.2584], ["Si", 0.75, 0.75, 0.2584], ["Si", 0.125, 0.375, 0.2153], ["Si", 0.375, 0.125, 0.2153], ["Si", 0.125, 0.875, 0.2153], ["Si", 0.375, 0.625, 0.2153], ["Si", 0.625, 0.375, 0.2153], ["Si", 0.875, 0.125, 0.2153], ["Si", 0.625, 0.875, 0.2153], ["Si", 0.875, 0.625, 0.2153], ["Si", 0.0, 0.25, 0.1723], ["Si", 0.25, 0.0, 0.1723], ["Si", 0.0, 0.75, 0.1723], ["Si", 0.25, 0.5, 0.1723], ["Si", 0.5, 0.25, 0.1723], ["Si", 0.75, 0.0, 0.1723], ["Si", 0.5, 0.75, 0.1723], ["Si", 0.75, 0.5, 0.1723], ["Si", 0.125, 0.125, 0.1292], ["Si", 0.375, 0.375, 0.1292], ["Si", 0.125, 0.625, 0.1292], ["Si", 0.375, 0.875, 0.1292], ["Si", 0.625, 0.125, 0.1292], ["Si", 0.875, 0.375, 0.1292], ["Si", 0.625, 0.625, 0.1292], ["Si", 0.875, 0.875, 0.1292], ["Si", 0.0014, 0.9993, 0.0858], ["Si", 0.2544, 0.2456, 0.085], ["Si", 0.0002, 0.4992, 0.0875], ["Si", 0.253, 0.7488, 0.087], ["Si", 0.5021, 0.9985, 0.0852], ["Si", 0.752, 0.2471, 0.0864], ["Si", 0.5052, 0.4955, 0.0855], ["Si", 0.7507, 0.7492, 0.0847], ["Si", 0.1241, 0.3724, 0.0454], ["Si", 0.3808, 0.122, 0.0398], ["Si", 0.1331, 0.879, 0.0441], ["Si", 0.3796, 0.622, 0.0445], ["Si", 0.6332, 0.372, 0.0418], ["Si", 0.8724, 0.1187, 0.0427], ["Si", 0.6271, 0.8746, 0.0404], ["Si", 0.8803, 0.6237, 0.0429], ["Si", 0.9874, 0.258, 0.0033], ["Si", 0.2777, 0.9722, 0.9975], ["Si", 0.0247, 0.7387, 0.0033], ["Si", 0.2256, 0.5229, 0.0059], ["Si", 0.5255, 0.2319, 0.9983], ["Si", 0.7306, 0.0205, 0.9958], ["Si", 0.4869, 0.7568, 0.0], ["Si", 0.7838, 0.4738, 0.9999], ["O", 0.9266, 0.9871, 0.7797], ["O", 0.7763, 0.975, 0.9489], ["O", 0.9404, 0.0755, 0.5575], ["O", 0.2079, 0.724, 0.4732], ["Si", 0.0171, 0.173, 0.6915], ["O", 0.8855, 0.4706, 0.8406], ["Si", 0.6371, 0.1079, 0.5001], ["La", 0.9785, 0.9821, 0.621], ["O", 0.901, 0.3487, 0.5674], ["O", 0.2216, 0.6331, 0.8948], ["O", 0.163, 0.3946, 0.8876], ["O", 0.0329, 0.4969, 0.4836], ["O", 0.0496, 0.0267, 0.6942], ["O", 0.0107, 0.1568, 0.8719], ["La", 0.6398, 0.0666, 0.8875], ["O", 0.9209, 0.187, 0.6522], ["La", 0.5566, 0.4757, 0.9112], ["Si", 0.9, 0.6938, 0.6232], ["O", 0.0995, 0.8628, 0.554], ["O", 0.8839, 0.363, 0.9872], ["O", 0.8745, 0.8738, 0.4423], ["O", 0.2134, 0.4494, 0.6269], ["O", 0.1406, 0.3808, 0.7782], ["La", 0.0525, 0.7042, 0.8495], ["Si", 0.4811, 0.2487, 0.6307], ["O", 0.0376, 0.2019, 0.9592], ["O", 0.34, 0.9589, 0.5571], ["Si", 0.1613, 0.5173, 0.9183], ["La", 0.8949, 0.9029, 0.5212], ["Si", 0.5723, 0.394, 0.7691], ["O", 0.7278, 0.3163, 0.8788], ["O", 0.3691, 0.5807, 0.6903], ["O", 0.4359, 0.0527, 0.8797], ["La", 0.1967, 0.6701, 0.6535], ["O", 0.596, 0.347, 0.6331], ["O", 0.072, 0.5063, 0.6978], ["La", 0.0149, 0.2357, 0.5168], ["O", 0.6654, 0.0387, 0.8176], ["O", 0.3749, 0.8813, 0.4447], ["La", 0.4244, 0.095, 0.7998], ["Si", 0.57, 0.7191, 0.8563], ["O", 0.2198, 0.6555, 0.7997], ["O", 0.7409, 0.1729, 0.4704], ["O", 0.6429, 0.4391, 0.8129], ["O", 0.5934, 0.8469, 0.8844], ["O", 0.8003, 0.5918, 0.6401], ["O", 0.3969, 0.3181, 0.5922], ["La", 0.6974, 0.3653, 0.5653], ["O", 0.2527, 0.0803, 0.7566], ["O", 0.3829, 0.382, 0.4487], ["O", 0.9361, 0.6989, 0.7817], ["O", 0.4753, 0.2918, 0.9551], ["Si", 0.2309, 0.877, 0.5786], ["O", 0.4255, 0.3658, 0.8746], ["La", 0.022, 0.8404, 0.7337], ["O", 0.3795, 0.8602, 0.9838], ["Si", 0.5944, 0.8662, 0.7057], ["Si", 0.2626, 0.3838, 0.5843], ["O", 0.625, 0.124, 0.982], ["O", 0.8283, 0.2823, 0.8], ["O", 0.1968, 0.938, 0.625], ["Si", 0.7678, 0.3788, 0.8332], ["O", 0.5418, 0.6952, 0.9579], ["O", 0.8841, 0.8358, 0.8725], ["O", 0.0143, 0.6142, 0.6018], ["La", 0.961, 0.4696, 0.7603], ["O", 0.6884, 0.5415, 0.5335], ["O", 0.5889, 0.7191, 0.7184], ["O", 0.5314, 0.5737, 0.472], ["O", 0.7272, 0.7222, 0.4773], ["O", 0.2266, 0.812, 0.7111], ["O", 0.2312, 0.0092, 0.9502], ["O", 0.9725, 0.7999, 0.9606], ["O", 0.2807, 0.7381, 0.5874], ["O", 0.9591, 0.2311, 0.734], ["O", 0.4718, 0.9308, 0.7286], ["O", 0.5621, 0.7579, 0.8071], ["La", 0.9968, 0.3973, 0.6306], ["O", 0.8492, 0.8052, 0.5922], ["La", 0.77, 0.7438, 0.9298], ["O", 0.0164, 0.5431, 0.9232], ["O", 0.1739, 0.2667, 0.5711], ["La", 0.1451, 0.6276, 0.5311], ["La", 0.759, 0.1303, 0.755], ["O", 0.1355, 0.6391, 0.9946], ["La", 0.5533, 0.9009, 0.5835], ["O", 0.4045, 0.2403, 0.6745], ["La", 0.9427, 0.3438, 0.9052], ["La", 0.2939, 0.4644, 0.8278], ["La", 0.2969, 0.0279, 0.6892], ["La", 0.0174, 0.9892, 0.9157], ["O", 0.5744, 0.2167, 0.5274], ["O", 0.7426, 0.5245, 0.9542], ["O", 0.5198, 0.0531, 0.4731], ["La", 0.2683, 0.3911, 0.7093], ["O", 0.5021, 0.1153, 0.6091], ["O", 0.6851, 0.6348, 0.8719], ["O", 0.2514, 0.4702, 0.9578], ["O", 0.2764, 0.4728, 0.5448], ["O", 0.6919, 0.9996, 0.5291], ["O", 0.0054, 0.0438, 0.4734], ["Si", 0.6211, 0.646, 0.5061], ["La", 0.3849, 0.7137, 0.7536], ["La", 0.7723, 0.8415, 0.8042], ["O", 0.5574, 0.7462, 0.5358], ["O", 0.5812, 0.8702, 0.6543], ["La", 0.6019, 0.5514, 0.6746], ["O", 0.1425, 0.2405, 0.6774], ["O", 0.8805, 0.3513, 0.4488], ["La", 0.3039, 0.2177, 0.9055], ["O", 0.7186, 0.9247, 0.7269], ["O", 0.1587, 0.8793, 0.8735], ["O", 0.9716, 0.773, 0.6615], ["O", 0.6618, 0.4338, 0.7299], ["O", 0.5563, 0.2446, 0.7699], ["La", 0.3609, 0.1605, 0.5353], ["O", 0.2729, 0.2046, 0.833], ["La", 0.3423, 0.8319, 0.9028], ["O", 0.2277, 0.2186, 0.479], ["O", 0.4371, 0.4603, 0.7674], ["O", 0.4464, 0.6485, 0.8706], ["La", 0.0825, 0.1639, 0.8006]]}, "structure_after_r2scan": {"lattice_angstrom": [[10.88, 0.0, 0.0], [0.0, 10.88, 0.0], [0.0, 0.0, 31.577]], "sites_fractional": [["Si", 0.9765, 0.9913, 0.4256], ["Si", 0.2803, 0.2769, 0.4354], ["Si", 0.9765, 0.4668, 0.4344], ["Si", 0.265, 0.7729, 0.4312], ["Si", 0.4706, 0.9779, 0.4276], ["Si", 0.7735, 0.2574, 0.4251], ["Si", 0.4788, 0.4941, 0.4311], ["Si", 0.7716, 0.77, 0.4289], ["Si", 0.1281, 0.3733, 0.3912], ["Si", 0.3723, 0.1305, 0.3883], ["Si", 0.1248, 0.8786, 0.388], ["Si", 0.3691, 0.6283, 0.3876], ["Si", 0.6239, 0.3782, 0.3907], ["Si", 0.8746, 0.1246, 0.3805], ["Si", 0.6227, 0.8735, 0.3883], ["Si", 0.8776, 0.6191, 0.3905], ["Si", 0.0072, 0.2532, 0.3437], ["Si", 0.2486, 0.0034, 0.3446], ["Si", 0.0011, 0.7478, 0.3457], ["Si", 0.2471, 0.4998, 0.3452], ["Si", 0.5026, 0.2512, 0.3455], ["Si", 0.7444, 0.9966, 0.3429], ["Si", 0.4992, 0.7476, 0.3446], ["Si", 0.7492, 0.5003, 0.3456], ["Si", 0.125, 0.125, 0.3015], ["Si", 0.375, 0.375, 0.3015], ["Si", 0.125, 0.625, 0.3015], ["Si", 0.375, 0.875, 0.3015], ["Si", 0.625, 0.125, 0.3015], ["Si", 0.875, 0.375, 0.3015], ["Si", 0.625, 0.625, 0.3015], ["Si", 0.875, 0.875, 0.3015], ["Si", 0.0, 0.0, 0.2584], ["Si", 0.25, 0.25, 0.2584], ["Si", 0.0, 0.5, 0.2584], ["Si", 0.25, 0.75, 0.2584], ["Si", 0.5, 0.0, 0.2584], ["Si", 0.75, 0.25, 0.2584], ["Si", 0.5, 0.5, 0.2584], ["Si", 0.75, 0.75, 0.2584], ["Si", 0.125, 0.375, 0.2153], ["Si", 0.375, 0.125, 0.2153], ["Si", 0.125, 0.875, 0.2153], ["Si", 0.375, 0.625, 0.2153], ["Si", 0.625, 0.375, 0.2153], ["Si", 0.875, 0.125, 0.2153], ["Si", 0.625, 0.875, 0.2153], ["Si", 0.875, 0.625, 0.2153], ["Si", 0.0, 0.25, 0.1723], ["Si", 0.25, 0.0, 0.1723], ["Si", 0.0, 0.75, 0.1723], ["Si", 0.25, 0.5, 0.1723], ["Si", 0.5, 0.25, 0.1723], ["Si", 0.75, 0.0, 0.1723], ["Si", 0.5, 0.75, 0.1723], ["Si", 0.75, 0.5, 0.1723], ["Si", 0.125, 0.125, 0.1292], ["Si", 0.375, 0.375, 0.1292], ["Si", 0.125, 0.625, 0.1292], ["Si", 0.375, 0.875, 0.1292], ["Si", 0.625, 0.125, 0.1292], ["Si", 0.875, 0.375, 0.1292], ["Si", 0.625, 0.625, 0.1292], ["Si", 0.875, 0.875, 0.1292], ["Si", 0.9976, 0.0029, 0.0862], ["Si", 0.2496, 0.2499, 0.0849], ["Si", 0.9987, 0.5006, 0.0864], ["Si", 0.2483, 0.7518, 0.0877], ["Si", 0.5011, 0.9994, 0.0859], ["Si", 0.7497, 0.25, 0.086], ["Si", 0.5042, 0.4961, 0.086], ["Si", 0.7507, 0.7491, 0.0844], ["Si", 0.1209, 0.3753, 0.0425], ["Si", 0.3761, 0.1234, 0.0421], ["Si", 0.126, 0.8809, 0.0449], ["Si", 0.3755, 0.6238, 0.0469], ["Si", 0.63, 0.3752, 0.0409], ["Si", 0.8706, 0.1229, 0.0422], ["Si", 0.6272, 0.8772, 0.0409], ["Si", 0.877, 0.6237, 0.041], ["Si", 0.9793, 0.2629, 0.001], ["Si", 0.2704, 0.9775, 1.0], ["Si", 0.0215, 0.7416, 0.0025], ["Si", 0.2254, 0.5305, 0.005], ["Si", 0.5193, 0.2292, 0.0004], ["Si", 0.7287, 0.0231, 0.9962], ["Si", 0.4787, 0.7627, 0.0038], ["Si", 0.7775, 0.477, 0.9967], ["O", 0.9345, 0.9848, 0.7805], ["O", 0.7768, 0.9797, 0.9491], ["O", 0.9338, 0.0925, 0.5543], ["O", 0.203, 0.7166, 0.4727], ["Si", 0.0298, 0.181, 0.6951], ["O", 0.8638, 0.471, 0.8432], ["Si", 0.6355, 0.1054, 0.4965], ["La", 0.0259, 0.022, 0.6138], ["O", 0.9001, 0.3571, 0.5682], ["O", 0.2067, 0.6629, 0.8985], ["O", 0.1661, 0.4197, 0.8835], ["O", 0.0271, 0.4938, 0.4812], ["O", 0.0318, 0.0313, 0.6914], ["O", 0.0557, 0.1687, 0.8711], ["La", 0.6408, 0.0786, 0.8919], ["O", 0.9866, 0.2231, 0.6484], ["La", 0.5097, 0.4912, 0.9275], ["Si", 0.8905, 0.7175, 0.6177], ["O", 0.1149, 0.8858, 0.554], ["O", 0.8744, 0.3644, 0.9834], ["O", 0.8745, 0.8794, 0.4411], ["O", 0.1838, 0.4143, 0.6312], ["O", 0.14, 0.3847, 0.7784], ["La", 0.0815, 0.7366, 0.8407], ["Si", 0.4744, 0.2559, 0.6279], ["O", 0.0296, 0.2033, 0.9574], ["O", 0.3667, 0.9358, 0.5576], ["Si", 0.1588, 0.5346, 0.9174], ["La", 0.9036, 0.9179, 0.5202], ["Si", 0.5744, 0.3777, 0.7638], ["O", 0.7327, 0.2901, 0.8775], ["O", 0.367, 0.5948, 0.6867], ["O", 0.434, 0.0598, 0.8824], ["La", 0.19, 0.6808, 0.6529], ["O", 0.5856, 0.3595, 0.6288], ["O", 0.0607, 0.5209, 0.6981], ["La", 0.0265, 0.2568, 0.5177], ["O", 0.6738, 0.0365, 0.8215], ["O", 0.3714, 0.876, 0.4438], ["La", 0.443, 0.0699, 0.8023], ["Si", 0.5554, 0.7436, 0.8571], ["O", 0.2383, 0.6523, 0.7997], ["O", 0.7361, 0.1685, 0.4655], ["O", 0.6313, 0.4183, 0.8108], ["O", 0.5813, 0.8533, 0.8933], ["O", 0.7986, 0.6125, 0.6385], ["O", 0.3792, 0.3189, 0.5902], ["La", 0.6934, 0.3562, 0.5622], ["O", 0.2673, 0.021, 0.7662], ["O", 0.3829, 0.3855, 0.4474], ["O", 0.9394, 0.7013, 0.7814], ["O", 0.4566, 0.2885, 0.9591], ["Si", 0.2482, 0.866, 0.5777], ["O", 0.4212, 0.3753, 0.8805], ["La", 0.9915, 0.8447, 0.7266], ["O", 0.3747, 0.8683, 0.9878], ["Si", 0.609, 0.855, 0.7062], ["Si", 0.2282, 0.3393, 0.5899], ["O", 0.622, 0.1264, 0.9822], ["O", 0.8321, 0.2847, 0.7992], ["O", 0.2259, 0.9216, 0.6261], ["Si", 0.7576, 0.3678, 0.8335], ["O", 0.5211, 0.6958, 0.961], ["O", 0.8953, 0.8463, 0.8723], ["O", 0.0031, 0.6336, 0.5959], ["La", 0.9557, 0.4678, 0.7643], ["O", 0.6975, 0.5294, 0.5276], ["O", 0.5911, 0.7165, 0.7269], ["O", 0.532, 0.5767, 0.4702], ["O", 0.7297, 0.7224, 0.476], ["O", 0.2112, 0.8147, 0.7097], ["O", 0.2266, 0.0117, 0.9519], ["O", 0.9704, 0.8049, 0.9598], ["O", 0.2705, 0.7186, 0.583], ["O", 0.9435, 0.2395, 0.7309], ["O", 0.4885, 0.9354, 0.7228], ["O", 0.5072, 0.8128, 0.8142], ["La", 0.9594, 0.4369, 0.634], ["O", 0.8285, 0.8179, 0.5853], ["La", 0.7778, 0.7467, 0.9238], ["O", 0.0155, 0.5358, 0.9299], ["O", 0.1769, 0.1984, 0.58], ["La", 0.1358, 0.615, 0.531], ["La", 0.7677, 0.124, 0.7573], ["O", 0.1386, 0.649, 0.9944], ["La", 0.5876, 0.8891, 0.5837], ["O", 0.3987, 0.2433, 0.6715], ["La", 0.9492, 0.3495, 0.9011], ["La", 0.313, 0.4554, 0.8246], ["La", 0.3007, 0.025, 0.6939], ["La", 0.0211, 0.9983, 0.9144], ["O", 0.571, 0.2156, 0.5225], ["O", 0.7271, 0.5314, 0.9521], ["O", 0.5177, 0.0447, 0.4717], ["La", 0.2636, 0.4013, 0.7083], ["O", 0.5088, 0.1257, 0.6053], ["O", 0.6927, 0.6846, 0.8543], ["O", 0.261, 0.4904, 0.9555], ["O", 0.1879, 0.4138, 0.5478], ["O", 0.6951, 0.0007, 0.5258], ["O", 0.0075, 0.0556, 0.4704], ["Si", 0.6283, 0.6406, 0.5046], ["La", 0.3743, 0.7367, 0.7529], ["La", 0.7744, 0.8373, 0.8067], ["O", 0.5669, 0.7328, 0.5378], ["O", 0.6007, 0.833, 0.655], ["La", 0.5916, 0.5644, 0.6749], ["O", 0.1721, 0.2068, 0.7084], ["O", 0.8793, 0.3498, 0.4455], ["La", 0.2915, 0.2182, 0.9011], ["O", 0.7372, 0.9116, 0.7254], ["O", 0.1734, 0.9068, 0.87], ["O", 0.9692, 0.7988, 0.6526], ["O", 0.6633, 0.4317, 0.7265], ["O", 0.5654, 0.2274, 0.764], ["La", 0.3671, 0.1401, 0.5375], ["O", 0.2972, 0.2158, 0.8265], ["La", 0.3457, 0.8478, 0.9065], ["O", 0.2382, 0.2167, 0.4803], ["O", 0.4365, 0.4391, 0.7603], ["O", 0.4532, 0.6493, 0.8751], ["La", 0.1093, 0.1567, 0.7964]]}, "definitions": "The barrier for holes is the channel's valence edge less the insulator's, and that for electrons is the insulator's conduction edge less the channel's. By our own rule, the glass's valence edge passes over one filled level for every 20 anions, which in oxides usually puts it 0.2 to 0.7 eV under the highest, and with nitrogen can put it further. Its conduction edge passes over up to as many empty levels that are spread over fewer than ten atoms.", "run_times": ["r²SCAN and HSE06 on the channel's crystal in our DFT code (8 atoms): 26 s on 16 vCPUs (Intel Xeon).", "melt, quench and vibrations of the glass with PET-MAD, 6 runs (98 atoms): 1,743 to 2,119 s each on 4 vCPUs (AMD EPYC).", "r²SCAN relaxation of the glass in our DFT code, 6 runs (98 atoms): 202 to 848 s each on 16 vCPUs (AMD EPYC, Intel Xeon).", "levels of the glass in our DFT code, once with HSE06 and twice with dielectric-dependent PBE0, 6 runs (98 atoms): 207 to 514 s each on 16 vCPUs (AMD EPYC).", "melt and quench of the insulator on the channel with PET-MAD, 10 runs (210 atoms): 507 to 1,157 s each on 16 vCPUs (AMD EPYC, Intel Xeon).", "r²SCAN relaxation of the stack in our DFT code, 10 runs (210 atoms): 143 to 371 s each on 16 vCPUs (AMD EPYC, Intel Xeon)."]}